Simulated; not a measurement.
{"material": "amorphous Hf₆₅Al₃₀Sr₅ oxide", "family": "amorphous high-κ oxides", "design": {"base": "Hf", "second": "Al", "second_percent": 30, "third": "Sr", "third_percent": 5, "fourth": null, "fourth_percent": 0, "nitrogen": 0}, "nominal_atomic_percent": {"Al": 10.71, "Hf": 23.21, "O": 64.29, "Sr": 1.79}, "method": "One cell of this glass, which learned potentials quenched from the melt and DFT then relaxed. One cell's values scatter about the glass's. Springs kept the hot anions from pairing. So fast a quench leaves more disorder than a real glass has, and the composition may really crystallise or unmix. VASP then calculated the cells in r²SCAN+rVV10 at one k-point, without spin. A cell counts as relaxed if no force is over 0.15 eV/Å. A learned potential proposes how the ions follow a strain or a field, and directions in which it slides are pinned. That can leave one cell's modulus a fifth too high. The moduli are Voigt's averages, an upper bound. Neighbours are counted within 1.32 times the cation's usual distance to its three nearest anions, and their means are over the cations. The mean bond length averages each kind of bond's median. The formation energy is from the elements' crystals and molecules, whose runs had their own cutoff and k-meshes, with no correction. The electrons' responses are plain r²SCAN's. The spectrum is of independent electrons on a finer mesh, with the empty bands raised by HSE06's shift. Tauc's line is fitted where α is 30,000 to 200,000 per cm, and no gap is given where it ends well below the cells' lowest transitions. The index is at 633 nm, from ε∞ in a finite field, with that spectrum's dispersion.", "check_against_measurements": {"summary": "Against measurements on dense films and bulk glasses of oxides and oxynitrides, this method's mean error, and its root-mean-square error in a change, were: density 1% low and 5% (45 cases); Young's modulus 18% low and 21% (29 cases); index 1% high and 3% (34 cases); dielectric constant κ 3% low and 37% (76 cases); Tauc gap 13% low and 23% (31 cases, and 1 with no value). Over amorphous materials of all sorts, they were 1% high and 2% for 50 bond lengths, and 1% high and 13% for 53 coordination numbers. No formation energy or thermal conductivity was compared.", "properties": {"density": {"bar": "met", "least_change_taken_as_resolved": "12%"}, "Young's modulus": {"bar": "missed, with an error in a change of 21% (23% among films), against a bar of 11% and 64% for predicting no change", "least_change_taken_as_resolved": "26%"}, "refractive index": {"bar": "missed, with an error in a change of 4.1% among films, against a bar of 3.5% and 19% for predicting no change", "least_change_taken_as_resolved": "7%"}, "dielectric constant κ": {"bar": "missed, with an error in a change of 37% (45% among films), against a bar of 15% and 90% for predicting no change", "least_change_taken_as_resolved": "57%"}, "Tauc gap": {"bar": "missed, with an error in a change of 23%, against a bar of 9% and 39% for predicting no change", "least_change_taken_as_resolved": "26%"}, "mean bond length": {"bar": "missed, with an error in a change of 2.7% among films, against a bar of 2% and 22% for predicting no change", "least_change_taken_as_resolved": "4%"}, "mean coordination number": {"bar": "missed, with an error in a change of 13% (15% among films), against a bar of 10% and 69% for predicting no change", "least_change_taken_as_resolved": "17%"}}}, "atoms_in_the_cell": {"Al": 10, "Hf": 23, "O": 63, "Sr": 2}, "density_g_per_cm3": 7.858, "youngs_modulus_gpa": 141.753, "mean_coordination": 6.2, "mean_bond_length_angstrom": 2.101, "formation_energy_ev_per_atom": -3.562, "bulk_modulus_gpa": 117.47, "shear_modulus_gpa": 54.567, "failures": [], "structure_from_the_learned_potential": {"cubic_cell_side_angstrom": 10.617, "positions_angstrom": {"Al": [[2.57, 8.718, 1.303], [3.267, 10.209, 7.742], [1.621, 4.792, 8.055], [1.934, 3.745, 0.172], [5.138, 2.573, 1.191], [3.336, 4.358, 2.495], [6.691, 3.83, 10.023], [3.747, 5.918, 5.592], [8.944, 4.243, 4.942], [9.155, 6.441, 7.176]], "Hf": [[6.182, 4.843, 7.317], [7.41, 5.503, 1.693], [5.348, 9.969, 10.423], [3.791, 2.739, 6.002], [6.233, 3.682, 4.005], [10.201, 4.231, 2.104], [5.215, 0.71, 3.416], [8.81, 0.878, 3.187], [9.198, 9.744, 5.95], [1.461, 8.212, 7.269], [1.011, 7.625, 3.816], [0.481, 1.123, 8.343], [5.895, 8.109, 7.311], [8.768, 8.506, 1.969], [9.437, 3.799, 9.22], [3.833, 9.045, 4.945], [1.389, 0.58, 4.834], [4.961, 7.277, 2.65], [3.809, 2.38, 9.228], [0.933, 1.03, 1.18], [10.561, 6.82, 10.33], [8.841, 10.317, 9.879], [1.167, 4.406, 4.932]], "O": [[1.7, 7.569, 0.279], [2.402, 10.426, 1.356], [6.897, 7.485, 1.774], [3.36, 8.391, 8.023], [6.04, 5.564, 3.258], [8.31, 4.508, 3.233], [10.017, 7.928, 6.956], [7.601, 3.59, 8.382], [9.407, 1.811, 9.356], [2.279, 7.224, 5.594], [4.918, 3.091, 7.681], [2.513, 4.652, 6.535], [1.65, 3.766, 2.013], [0.119, 10.602, 10.457], [4.935, 4.436, 5.493], [4.869, 9.789, 6.552], [0.109, 8.379, 2.267], [8.527, 0.902, 5.184], [2.772, 4.313, 9.278], [1.473, 9.985, 8.347], [7.432, 3.819, 5.682], [1.623, 2.093, 10.088], [3.577, 3.138, 0.631], [5.38, 1.859, 5.186], [10.244, 3.31, 4.193], [6.944, 0.113, 9.556], [7.389, 6.469, 6.991], [0.252, 0.976, 6.353], [9.208, 8.348, 10.42], [5.827, 8.378, 9.221], [4.513, 3.003, 2.955], [4.742, 6.323, 7.14], [5.375, 9.376, 3.557], [0.354, 4.661, 0.053], [8.31, 4.23, 0.245], [2.078, 2.563, 4.899], [2.805, 8.188, 3.062], [0.44, 3.472, 7.988], [9.431, 5.858, 8.816], [5.176, 0.777, 1.416], [4.345, 8.487, 0.941], [2.893, 5.082, 4.081], [7.428, 9.152, 6.561], [6.156, 4.011, 1.205], [5.883, 5.208, 9.305], [0.376, 9.146, 4.952], [4.709, 7.218, 4.72], [3.359, 0.321, 4.103], [6.995, 1.904, 3.132], [0.371, 5.725, 3.536], [0.295, 0.605, 3.168], [2.392, 9.855, 6.11], [9.366, 10.405, 7.937], [2.882, 1.541, 7.46], [9.823, 2.326, 1.712], [9.359, 6.25, 1.426], [8.387, 10.394, 1.387], [8.604, 9.436, 3.742], [3.901, 5.846, 1.694], [4.061, 0.272, 9.258], [9.919, 5.264, 5.997], [5.659, 2.38, 10.047], [1.288, 6.488, 8.446]], "Sr": [[7.016, 1.269, 7.206], [3.904, 6.642, 9.721]]}}, "structure_relaxed_by_dft": {"cubic_cell_side_angstrom": 10.551, "positions_angstrom": {"Al": [[2.479, 8.63, 1.388], [3.366, 10.201, 7.713], [1.679, 4.646, 8.016], [1.922, 3.617, 0.279], [5.182, 2.496, 1.311], [3.413, 4.371, 2.498], [6.704, 3.767, 10.088], [3.768, 5.828, 5.677], [8.998, 4.32, 4.974], [9.079, 6.456, 7.266]], "Hf": [[6.214, 4.774, 7.381], [7.337, 5.555, 1.722], [5.297, 9.851, 10.441], [3.868, 2.622, 5.933], [6.298, 3.722, 4.039], [10.191, 4.37, 2.102], [5.279, 0.744, 3.524], [8.74, 1.059, 2.957], [8.825, 9.759, 5.584], [1.204, 8.057, 7.047], [0.931, 7.694, 3.947], [0.559, 1.122, 8.114], [5.648, 8.017, 7.109], [8.764, 8.461, 1.836], [9.451, 3.601, 9.341], [3.68, 9.113, 5.035], [1.409, 0.94, 4.568], [4.881, 7.276, 2.775], [3.847, 2.344, 9.249], [0.548, 0.72, 0.927], [10.508, 6.779, 9.984], [8.935, 9.948, 9.429], [1.303, 4.63, 4.892]], "O": [[1.625, 7.537, 0.277], [2.158, 10.329, 1.467], [6.804, 7.55, 1.779], [3.339, 8.394, 7.082], [6.039, 5.647, 3.36], [8.28, 4.522, 3.27], [9.97, 7.846, 8.074], [7.586, 3.474, 8.467], [9.403, 1.593, 9.275], [1.956, 6.73, 5.6], [4.962, 2.998, 7.68], [2.631, 4.467, 6.549], [1.707, 3.935, 2.052], [0.338, 10.213, 9.821], [4.987, 4.398, 5.531], [4.792, 10.121, 6.563], [0.097, 8.484, 2.387], [8.449, 1.081, 4.961], [2.768, 4.177, 9.298], [1.609, 9.904, 7.788], [7.493, 3.915, 5.742], [1.511, 2.003, 10.125], [3.599, 3.033, 0.701], [5.65, 1.956, 5.178], [10.312, 3.45, 4.184], [7.011, 10.386, 9.62], [7.306, 6.53, 7.066], [0.359, 1.157, 6.125], [9.011, 8.156, 10.379], [5.38, 8.371, 9.004], [4.534, 2.991, 3.038], [4.67, 6.16, 7.27], [5.214, 9.339, 3.624], [0.391, 4.648, 0.05], [8.297, 4.203, 0.372], [2.219, 2.788, 4.734], [2.818, 8.068, 3.123], [0.462, 3.353, 7.981], [9.346, 5.543, 8.741], [5.094, 0.684, 1.514], [4.262, 8.448, 1.0], [3.081, 5.185, 4.051], [7.19, 9.132, 6.362], [6.112, 4.013, 1.298], [5.904, 5.147, 9.371], [10.158, 8.164, 5.497], [4.666, 7.301, 4.987], [3.494, 0.644, 4.512], [6.908, 1.976, 2.879], [0.428, 5.829, 3.446], [0.187, 0.617, 3.111], [1.689, 9.433, 5.082], [9.278, 10.421, 7.495], [2.86, 1.539, 7.455], [9.859, 2.41, 1.617], [9.277, 6.29, 1.473], [8.994, 10.435, 1.138], [8.295, 9.593, 3.487], [3.998, 5.836, 1.661], [3.963, 0.221, 9.31], [9.91, 5.406, 6.017], [5.707, 2.272, 10.093], [1.436, 6.369, 8.35]], "Sr": [[6.998, 1.317, 7.263], [3.876, 6.491, 9.774]]}}, "run_times": ["melt and quench on the learned potential PET-MAD-S 1.6 (with VASP's single points, to correct its pressure), 6 runs (98 to 103 atoms): 6,760 to 7,296 s each on 4 vCPUs (AMD EPYC).", "r²SCAN+rVV10 relaxation in VASP, 6 runs (98 to 103 atoms): 274 to 2,003 s each on 16 vCPUs (AMD EPYC, Intel Xeon).", "r²SCAN response to a field in VASP, 4 runs (98 to 101 atoms): 1,526 to 2,131 s each on 16 vCPUs (AMD EPYC).", "r²SCAN+rVV10 force constants in VASP, 4 runs (98 to 101 atoms): 544 to 939 s each on 16 vCPUs (AMD EPYC, Intel Xeon).", "r²SCAN+rVV10 elastic constants in VASP, 6 runs (98 to 103 atoms): 772 to 1,251 s each on 16 vCPUs (AMD EPYC, Intel Xeon).", "HSE06 levels in VASP, 4 runs (98 to 101 atoms): 195 to 324 s each on 16 vCPUs (AMD EPYC).", "r²SCAN optical spectrum in VASP, 4 runs (98 to 101 atoms): 759 to 1,265 s each on 16 vCPUs (AMD EPYC)."]}